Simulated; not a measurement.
{"formula": "InGa7N8", "space_group": "Cm", "property": "lattice thermal conductivity", "of": {"temperature_K": 300}, "method": {"name": "the phonons' Boltzmann equation with three-phonon, four-phonon and isotope scattering, and wave-like tunnelling between branches, on forces from r²SCAN", "program": "The DFT code, phono3py 4.13 and FourPhonon 1.3, with our own scripts for the force constants", "known_error": "In our test of r²SCAN near 300 K on 44 crystals that are bonded in three dimensions, it lay typically 13% above single crystals' measured values and 50% above polycrystals', and one in ten was off by a factor of 2."}, "notes": ["The conductivity is the ordered model's. Scattering by disorder is left out, so the disordered alloy's may be several times lower, above all where it mixes unlike masses.", "The conductivity is a mean over directions, for the perfect lattice as it is at 0 K, whether or not that survives to this temperature.", "The force constants were fitted to the forces in 142 randomly displaced supercells, with Born charges found by perturbation theory with r²SCAN.", "The strongest bonds set the cubic forces' share, which says little of a loosely held atom.", "The carriers' medians are weighted by the heat that each mode carries, and that of the free path needn't be the product of the other two. These medians follow whichever modes still carry the heat, so more scattering can raise them.", "Branches are counted from the lowest at each wavevector.", "The phonons' mesh has 490 wavevectors, and a listed mode's share of the heat is that of all its equivalent wavevectors together. The modes nearest Γ also stand for the longer waves that the mesh misses, so their shares, and those of the lowest frequencies, depend on the mesh.", "The grains' walls are taken to scatter every phonon.", "This cell is nearly made up of copies of a smaller one, whose branches it folds together, so tunnelling's share isn't settled. In our test, on structures that a learned potential relaxed and with its forces, practically pure MgO, Si and AlN in cells of 16 to 64 atoms got 11 to 25% less conductivity than in their own cells, and up to 22% of it counted as tunnelling, against under 1%.", "Wavevectors q are in the reciprocal axes of the conventional cell.", "The remaining notes are on the crystal's structure and ground state.", "The gap in r²SCAN is typically 20 to 30% too narrow, by our tests."], "values": {"conductivity_W_per_m_K": 95, "conductivity_by_axis_W_per_m_K": {"a": 90, "b": 98, "c": 93}, "principal_conductivities_W_per_m_K": [90, 97, 98], "isotopically_pure_conductivity_W_per_m_K": 110, "conductivity_in_100_nm_grains_W_per_m_K": 26, "lattice_thermal_diffusivity_mm2_per_s": 38, "isochoric_heat_capacity_MJ_per_m3_K": 2.5, "heat_carriers": {"median_free_path_nm": 490, "median_speed_km_per_s": 3.7, "median_lifetime_ps": 110, "percent_of_heat_capacity_that_carries_half_the_heat": 0.88}, "frequency_below_which_heat_is_carried_cm-1": {"50%": 80, "90%": 202}, "percent_of_heat_by_frequency_cm-1": {"0 to 50": 19, "50 to 75": 27, "75 to 100": 17, "100 to 125": 10, "125 to 150": 4, "150 to 175": 5, "175 to 200": 8, "200 to 225": 6, "over 225": 5}, "percent_of_heat_by_branch": {"1": 23, "2": 24, "3": 26, "4": 2, "5": 1, "6": 1, "7 to 48": 23}, "modes_that_carry_the_most_heat": [{"branch": 3, "at": "q = (0, 1/7, 0)", "equivalent_wavevectors": 2, "frequency_cm-1": 53, "speed_km_per_s": 7.0, "lifetime_ps": 350, "percent_of_heat": 3.0}, {"branch": 3, "at": "q = (1/5, 1/7, −1/7)", "equivalent_wavevectors": 4, "frequency_cm-1": 70, "speed_km_per_s": 6.8, "lifetime_ps": 230, "percent_of_heat": 3.0}, {"branch": 3, "at": "q = (0, 0, 1/7)", "equivalent_wavevectors": 2, "frequency_cm-1": 62, "speed_km_per_s": 7.1, "lifetime_ps": 300, "percent_of_heat": 2.8}, {"branch": 3, "at": "q = (1/5, 0, 0)", "equivalent_wavevectors": 2, "frequency_cm-1": 61, "speed_km_per_s": 6.9, "lifetime_ps": 300, "percent_of_heat": 2.6}, {"branch": 3, "at": "q = (0, 1/7, 1/7)", "equivalent_wavevectors": 4, "frequency_cm-1": 80, "speed_km_per_s": 6.7, "lifetime_ps": 180, "percent_of_heat": 2.4}, {"branch": 3, "at": "q = (1/5, 0, −1/7)", "equivalent_wavevectors": 2, "frequency_cm-1": 51, "speed_km_per_s": 7.5, "lifetime_ps": 260, "percent_of_heat": 2.2}, {"branch": 3, "at": "q = (1/5, 1/7, 0)", "equivalent_wavevectors": 4, "frequency_cm-1": 80, "speed_km_per_s": 6.8, "lifetime_ps": 150, "percent_of_heat": 2.1}, {"branch": 2, "at": "q = (0, 1/7, 0)", "equivalent_wavevectors": 2, "frequency_cm-1": 30, "speed_km_per_s": 4.0, "lifetime_ps": 630, "percent_of_heat": 1.8}], "heat_capacity_weighted_anharmonic_linewidth_percent_of_frequency": 0.22, "cubic_forces_at_classical_thermal_displacements_percent_of_harmonic": 14, "four_phonon_percent_of_heat_carrying_phonons_scattering": 4, "tunnelling_percent_of_conductivity": null}, "structure": {"cell": {"a": 10.509, "b": 6.455, "c": 7.669, "beta": 133.15}, "sites": [["In", "2a", 0, 0, 0], ["Ga", "2a", 0.0865, 0, 0.6668], ["Ga", "2a", 0.501, 0, 0.0054], ["Ga", "2a", 0.578, 0, 0.6665], ["Ga", "4b", 0.2498, 0.2524, 0.5026], ["Ga", "4b", 0.3363, 0.2496, 0.1729], ["N", "2a", 0.2018, 0, 0.0009], ["N", "2a", 0.2747, 0, 0.6686], ["N", "2a", 0.69, 0, 0.0039], ["N", "2a", 0.7544, 0, 0.6489], ["N", "4b", 0.0246, 0.2636, 0.1807], ["N", "4b", 0.4376, 0.2522, 0.5038]], "relaxed_in": "r²SCAN", "starting_structure": "an ordered model of a disordered alloy, made by putting other elements into a structure from the Materials Project or the Crystallography Open Database and relaxing it with the learned potential PET-OMat"}, "ground_state": {"method": "r²SCAN", "program": "dft", "energy_above_hull_meV_per_atom": 30, "magnetic_order": "none"}, "notes_on_the_results": {"notes": ["The direction of the lowest principal value lies 7° from a.", "The conductivity would be 5% higher without four-phonon scattering, and 1% lower in the relaxation-time approximation.", "Our own correction for the longest sound waves, which phono3py's mesh samples poorly, gives 15% of the conductivity.", "A separate calculation of its harmonic spectrum, by frozen waves, found no imaginary mode at its own wavevectors."]}, "run_times": {"this_property": ["Drawing of randomly displaced supercells: 4 s on 4 vCPUs (Intel Xeon).", "r²SCAN single point, 138 runs: from 7 s (48 atoms, 12 k-points) to 27 s (80 atoms, 16 k-points) on 16 vCPUs (AMD EPYC), summing to 30 min.", "r²SCAN single point, 8 runs (48 atoms, 9 k-points): 18 to 22 s each on 4 vCPUs (AMD EPYC), summing to 2.6 min.", "r²SCAN DFPT permittivity and Born charges with their ground state (16 atoms, 96 k-points, 336-point k-mesh for the density and further k-points of its own for the field's response): 64 s on 16 vCPUs (AMD EPYC).", "phono3py and FourPhonon, phonon Boltzmann transport with three-phonon scattering and randomly sampled four-phonon processes, after a fit of force constants to given forces (16 atoms, 490 three-phonon q-points): 8.2 min on 16 vCPUs (Intel Xeon).", "Together these used 11 vCPU-hours."]}}